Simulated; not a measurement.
{"formula": "K2NiAs2", "space_group": "Cmcm", "property": "electronic permittivity and Born charges", "method": {"name": "HSE06 perturbation theory, with the ions held, on the structure from r²SCAN+rVV10", "program": "dft", "known_error": "In our tests of HSE06 on 19 crystals without moments, the electronic permittivity was typically 2% from the measured one, and at worst 35% too low."}, "notes": ["The indices and the reflectance, at normal incidence, hold well below the gap and above the vibrations, and the polarisability is by Clausius and Mossotti's relation. A single permittivity is a mean over directions, and the single index and the reflectance follow from the mean electronic permittivity. The principal indices are listed lowest first, and the birefringence is their spread.", "Tensors have x along a and y in the plane of a and b, and a Born tensor is that of the atom at its site's listed position, with a row for each direction of the field. An element's sites are numbered in the structure's order.", "The structure's stability wasn't tested in HSE06."], "caution": "Some of these results are doubtful; see the notes after them.", "structure": {"cell": {"a": 6.54, "b": 13.788, "c": 5.689}, "sites": [["K", "4c", 0, 0.2073, 0.25], ["K", "4c", 0, 0.5914, 0.25], ["Ni", "4a", 0, 0, 0], ["As", "8g", 0.185, 0.8978, 0.25]], "relaxed_in": "r²SCAN+rVV10", "starting_structure": "a measured one from the Crystallography Open Database"}, "values": {"electronic_permittivity": 6.64, "refractive_index": 2.58, "principal_refractive_indices": [2.371, 2.519, 2.818], "birefringence": 0.447, "reflectance_below_the_gap": 0.194, "electronic_polarisability_Å3_per_formula_unit": 20.0, "electronic_permittivity_tensor": [[6.34, 0, 0], [0, 5.62, 0], [0, 0, 7.94]], "born_charges_e": [{"site": "K1", "mean": 1.2, "tensor": [[0.82, 0, 0], [0, 1.56, 0], [0, 0, 1.22]]}, {"site": "K2", "mean": 1.28, "tensor": [[1.67, 0, 0], [0, 0.94, 0], [0, 0, 1.22]]}, {"site": "Ni", "mean": -0.2, "tensor": [[0.49, 0, 0], [0, -0.41, -0.39], [0, 0.28, -0.69]]}, {"site": "As", "mean": -1.14, "tensor": [[-1.49, 0.62, 0], [1.38, -1.05, 0], [0, 0, -0.87]]}]}, "ground_state": {"method": "r²SCAN+rVV10", "program": "dft", "energy_above_hull_meV_per_atom": 0, "magnetic_order": "none"}, "notes_on_the_results": {"notes": ["Those differ slightly, which adds to the error of any difference between the runs, and can by itself fail a check.", "The field's first k-mesh was too coarse, so HSE06's response is from a finer one.", "Where the gap without exact exchange is narrow or closed, as it is here, HSE06's electronic permittivity can be far off.", "The remaining notes are on the crystal's structure and ground state.", "In r²SCAN+rVV10, a gap as narrow as this crystal's is often half the real one, or less."]}, "run_times": {"this_property": ["HSE06 single point (10 atoms, 36 k-points): 13 s on 16 vCPUs (AMD EPYC).", "HSE06 DFPT permittivity and Born charges with their ground state (10 atoms, 36 k-points): 18 min on 32 vCPUs (Intel Xeon).", "HSE06 DFPT permittivity and Born charges with their ground state (10 atoms, 162 k-points, further k-points of its own for the field's response): 7.9 min on 32 vCPUs (Intel Xeon).", "Together these used 14 vCPU-hours."]}}